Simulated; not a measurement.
{"formula": "RbSrSnSe3", "space_group": "Cmcm", "property": "plasma frequency and Fermi velocity", "method": {"name": "r²SCAN+rVV10", "program": "The DFT code and BoltzTraP2 26.3.1", "known_error": "In our tests on 28 metals, its plasma frequencies missed the measured ones by 13% in the median and were mostly too high, most of all in the magnets Fe and FeSn, at 1.7 and 2.6 times the measured."}, "notes": ["BoltzTraP2 interpolated the bands from 258 irreducible k-points. The sums over the Fermi surface are at 300 K, without spin–orbit coupling. The plasma frequency is Drude's, unscreened. All electrons are taken to have one mean free path λ, which isn't calculated. Correlations that make electrons heavier are left out."], "caution": "Some of these results are doubtful; see the notes after them.", "structure": {"cell": {"a": 4.862, "b": 14.254, "c": 11.814}, "sites": [["Rb", "4c", 0, 0.2497, 0.25], ["Sr", "4a", 0, 0, 0], ["Sn", "4c", 0, 0.5212, 0.25], ["Se", "4c", 0, 0.9363, 0.25], ["Se", "8f", 0, 0.3692, 0.5767]], "relaxed_in": "r²SCAN+rVV10", "starting_structure": "a calculated one from the Alexandria database"}, "values": {"plasma_frequency_eV": 2.51, "rms_fermi_velocity_1e5_m_per_s": 10.4, "resistivity_times_mean_free_path_1e-16_ohm_m2": 81.4, "lowest_plasma_frequency_eV": 0.14, "highest_plasma_frequency_eV": 4.34, "resistivity_times_mean_free_path_along_best_axis_1e-16_ohm_m2": 27.2, "resistivity_times_mean_free_path_along_worst_axis_1e-16_ohm_m2": null}, "ground_state": {"method": "r²SCAN+rVV10", "program": "dft", "energy_above_hull_meV_per_atom": 62, "magnetic_order": "none"}, "notes_on_the_results": {"notes": ["The plasma frequency is 4.34 eV along a, 0.18 along c and 0.14 along b, with a root mean square of 2.51. On their own k-mesh, these sums have 0.075 states per eV and atom at the Fermi level.", "The resistivity times λ is 27.2 × 10⁻¹⁶ Ω m² along a, 16000 along c and 26000 along b, with a harmonic mean of 81.4. A product of over 999 isn't given as a value, since it is only rough, and the k-mesh's noise can make it far too low.", "A plasma frequency under 0.2 eV may be mostly the k-mesh's noise.", "Its free electrons move almost only along one direction. Such a metal often opens a gap by a Peierls distortion, which needs a larger cell or less symmetry than the relaxation allows."]}, "run_times": {"this_property": ["r²SCAN+rVV10 single point with band energies, 5 runs (12 atoms, 108 k-points): from 25 s (bands at 258 k-points) to 72 s (bands at 320 k-points) on 16 vCPUs (Intel Xeon), summing to 3.4 min.", "BoltzTraP2, band interpolation and Boltzmann transport, 3 runs (12 atoms, 2 bands): from 2 s (50 irreducible k-points) to 3 s (258 irreducible k-points) on 4 vCPUs (Intel Xeon), summing to 7 s.", "Together these used 55 vCPU-minutes."]}}